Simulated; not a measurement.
{"material": "amorphous SiO₂/largely crystalline HfO₂ with an oxide layer of 75% Y and 25% Gd", "family": "dipole layers between amorphous silica and largely crystalline hafnia", "design": {"dopant": "Y", "codopant": "Gd", "share": 25}, "added_cations_1e14_per_cm2": {"Gd": 1.81, "Y": 5.44}, "method": "Learned potentials made this structure. NEP89 quenched the two films, and PET-MAD relaxed them, and then, with every mass set to 25 u, melted the middle of the stack at 5000 K, held it at 3200 K for 4.5 ps, cooled it to 1400 K in 9 ps and then to 100 K, and relaxed it. r²SCAN in VASP at 420 eV (PAW, Γ point, dipole correction) then relaxed it for up to 12 steps, towards 0.12 eV/Å. Atoms tagged 0 stayed where the potentials put them, and those tagged 2 moved as one body. A threshold shift is the vacuum step of a blank, which is the same stack with a layer of HfO₂, less this stack's. The learned potential is poor for open 4f shells, so it melted Y in place of Gd, and only the DFT relaxation tells the two apart. There Gd is trivalent, with its 4f electrons held in the core, so their levels are left out of the gap. Our DFT code has no PAW file of Eu, Gd or Yb with 4f in the core, so VASP calculated these cells. The undoped ones are our DFT code's.", "check_against_measurements": "This method missed its check: for six elements, differences between mean shifts were 0.32 V off, where 0.25 was allowed and predicting no change gives 0.44. That supports a large change's direction, and not its size. The other quantities are unchecked. Measured with Gd alone, in other stacks: about −0.35 V from a cap of unknown dose, though +0.11 V without the gate's silicon overlayer (Caraveo-Frescas et al., Applied Physics Letters, 2012). Measured with Y alone, in other stacks: −0.14 V for 0.1 nm of its oxide, and −0.22 V for 0.7 nm (Zheng et al., IEEE Transactions on Electron Devices, 2022).", "limits": "There is no silicon channel, gate metal or fixed charge, and the layer was put at the interface by hand. The potentials have no explicit long-range electrostatics. PET-MAD's energies favour large dipoles more than r²SCAN's do, so it probably exaggerates differences between layers. The slab's free faces can set its gap. The melt's height is fixed by an assumed volume for each oxide, which the added thickness mostly repeats.", "note": "This is one small glass. Its step scatters from glass to glass by 0.6 to 1.2 V, depending on the layer, so only the mean of many is a prediction. A state's shares are of its weight inside VASP's PAW spheres, and another division would give other shares.", "zero_of_the_shifts": "The blank only adds HfO₂ to HfO₂, which should shift nothing, yet its vacuum step lies 0.26 ± 0.05 V from that of the stack with no layer, for an unknown cause. So the zero of these shifts is unsure by about that much, and those from the blank were mostly more negative than the measured ones.", "threshold_shift_of_all_cells_V": {"mean": -0.417, "standard_error": 0.066, "cells": 128, "mean_from_the_stack_with_no_layer": -0.152}, "r2SCAN": {"vacuum_step_hafnia_less_silica_eV": -2.152, "slab_gap_eV": 2.765, "highest_filled_state_shares": {"Si": 0.03, "O": 0.97, "Hf": 0.0, "Gd": 0.0, "Y": 0.0}, "lowest_empty_state_shares": {"Si": 0.0, "O": 0.15, "Hf": 0.85, "Gd": 0.0, "Y": 0.0}, "threshold_shift_V": 0.01, "largest_force_left_eV_per_angstrom": 0.542, "dopants": {"Gd": {"effective_coordination_number": 6.47, "oxygen_bond_angstrom": 2.384, "share_of_its_oxygens_on_Si": 0.29, "share_of_its_oxygens_on_Hf": 0.64}, "Y": {"effective_coordination_number": 5.13, "oxygen_bond_angstrom": 2.278, "share_of_its_oxygens_on_Si": 0.57, "share_of_its_oxygens_on_Hf": 0.33}}, "Si_O_Si_bridges": 43, "oxygens_on_one_Si": 10, "O_O_bonds": 0}, "structure_from_the_learned_potentials": {"cell_angstrom": [10.5, 10.5, 29.0], "elements": "Si Si O O O Si O Si Si O O Si O O Si O O O O O O Si O O Si Si Si Si O O O Si O O O O Si O Si O O O O O Si O O O Si O O Si O Si O O Si O O O Si O Si O O O O O Si O Si O Hf O Hf O O O O O O O O O Hf Hf Hf Hf O O O O O O O Hf Hf Hf O O O O O Hf Hf O O O O Hf O Hf O O O Hf O Hf Hf O Hf O O Hf O O O O Hf Hf Hf O Hf O O O O O Hf O Hf O O O O O Gd O O O Y Y O Y O O O O Y Y O O Y Gd", "tags": "11010011101110000100101101000010011000100000001101111100010111110011101111111111112121212122211211222122222122221212212212121221212111212111122211111111111111111111", "positions_angstrom": [[9.71, 5.973, 12.204], [5.772, 7.572, 9.437], [6.332, 1.3, 5.152], [2.743, 1.953, 10.101], [5.314, 8.679, 8.36], [4.929, 1.329, 6.006], [5.01, 2.599, 10.986], [8.004, 4.223, 10.493], [0.198, 0.784, 12.715], [9.841, 3.925, 6.879], [7.655, 2.931, 11.46], [4.99, 0.246, 13.463], [0.413, 1.351, 11.189], [1.359, 10.039, 5.399], [8.41, 9.022, 7.346], [3.289, 8.158, 5.579], [5.456, 6.79, 6.375], [9.318, 4.996, 10.953], [3.045, 9.826, 7.592], [9.927, 9.384, 6.917], [4.543, 6.635, 10.014], [8.284, 3.799, 7.341], [0.105, 9.646, 12.755], [9.243, 1.321, 13.207], [10.483, 0.13, 6.044], [9.225, 8.833, 12.403], [7.74, 1.018, 5.926], [6.879, 6.454, 7.07], [4.402, 2.863, 6.086], [0.426, 1.409, 6.914], [1.456, 3.656, 11.48], [3.821, 6.833, 6.358], [3.861, 0.31, 5.316], [5.76, 4.142, 13.195], [5.977, 0.144, 19.987], [8.003, 7.577, 6.741], [0.567, 2.962, 7.305], [3.082, 6.84, 7.836], [1.25, 2.482, 10.368], [7.867, 2.301, 6.913], [8.279, 9.181, 8.938], [9.19, 0.723, 5.173], [6.716, 6.516, 8.689], [3.444, 5.372, 5.732], [4.472, 10.071, 8.365], [1.948, 3.514, 6.731], [7.454, 5.148, 18.124], [4.044, 10.412, 9.872], [2.856, 9.693, 5.961], [9.536, 7.462, 11.606], [7.537, 2.566, 14.759], [3.443, 5.823, 9.045], [0.823, 5.884, 12.496], [7.842, 1.204, 13.934], [8.104, 3.951, 8.933], [0.556, 2.949, 8.924], [3.469, 4.04, 6.681], [8.326, 8.431, 13.661], [7.447, 10.14, 6.708], [7.784, 0.2, 15.218], [6.12, 3.431, 11.773], [6.513, 4.914, 10.937], [2.032, 5.149, 11.686], [3.388, 5.414, 12.562], [3.98, 4.497, 8.186], [5.157, 0.792, 7.539], [2.27, 5.603, 10.114], [6.463, 0.411, 9.951], [4.06, 1.26, 10.773], [7.414, 4.981, 6.645], [7.393, 9.709, 10.227], [6.47, 8.252, 10.718], [7.522, 6.468, 19.703], [2.346, 7.856, 20.149], [7.65, 1.302, 19.665], [2.571, 3.232, 16.325], [0.691, 7.656, 18.15], [5.762, 3.88, 16.272], [9.294, 4.879, 16.279], [7.607, 10.384, 18.064], [5.751, 5.37, 19.906], [9.292, 2.67, 20.149], [2.346, 9.587, 23.839], [7.474, 7.89, 18.268], [2.344, 2.902, 22.314], [2.199, 3.8, 18.243], [5.844, 8.151, 22.319], [9.32, 9.074, 18.44], [4.094, 6.748, 21.833], [5.91, 2.714, 20.164], [9.346, 9.583, 23.844], [7.594, 9.27, 22.027], [2.344, 1.526, 23.786], [9.371, 7.878, 20.112], [7.617, 2.596, 18.026], [4.096, 0.237, 23.411], [2.32, 8.964, 18.254], [9.259, 4.059, 18.121], [2.345, 6.777, 23.789], [0.595, 9.27, 22.024], [0.598, 6.749, 21.832], [9.283, 0.126, 19.925], [0.594, 4.02, 22.021], [5.845, 2.903, 22.314], [7.596, 0.236, 23.412], [2.342, 4.335, 23.84], [7.593, 6.75, 21.833], [2.388, 2.343, 19.871], [4.093, 1.499, 21.83], [7.595, 5.486, 23.412], [0.597, 1.498, 21.828], [9.345, 2.902, 22.313], [9.356, 5.364, 19.725], [5.846, 4.331, 23.843], [9.463, 8.33, 16.513], [4.094, 5.486, 23.414], [7.596, 1.498, 21.829], [5.805, 9.148, 18.583], [0.596, 5.486, 23.411], [9.345, 6.773, 23.786], [0.383, 1.385, 19.7], [4.095, 4.021, 22.026], [2.306, 5.231, 19.938], [9.345, 8.152, 22.318], [5.764, 7.849, 20.193], [4.098, 9.273, 22.022], [9.345, 1.522, 23.782], [0.717, 5.135, 17.966], [2.346, 8.153, 22.317], [4.322, 1.349, 19.748], [0.596, 0.237, 23.41], [3.982, 4.878, 18.077], [4.017, 6.411, 19.682], [0.383, 2.61, 18.105], [5.844, 9.58, 23.848], [4.748, 2.094, 17.961], [9.346, 4.333, 23.841], [4.095, 7.698, 18.059], [5.828, 3.947, 18.353], [6.48, 0.842, 13.077], [0.637, 6.412, 19.748], [5.846, 1.521, 23.781], [7.596, 4.021, 22.024], [5.842, 6.772, 23.789], [1.305, 1.24, 13.795], [4.906, 9.145, 13.742], [6.304, 1.454, 16.361], [3.767, 10.144, 18.945], [2.512, 9.532, 16.329], [5.625, 9.394, 16.579], [7.462, 4.673, 14.93], [2.433, 1.138, 15.512], [2.542, 6.43, 15.654], [5.368, 6.336, 12.438], [8.439, 9.844, 11.434], [4.53, 1.059, 14.849], [8.807, 5.616, 13.482], [0.78, 10.269, 18.525], [7.55, 8.629, 15.558], [3.938, 4.746, 15.302], [5.519, 6.435, 14.714], [3.956, 0.684, 12.294], [4.078, 8.144, 15.546], [0.347, 6.531, 16.183]]}, "structure_after_r2SCAN": {"cell_angstrom": [10.5, 10.5, 29.0], "elements": "Si Si O O O Si O Si Si O O Si O O Si O O O O O O Si O O Si Si Si Si O O O Si O O O O Si O Si O O O O O Si O O O Si O O Si O Si O O Si O O O Si O Si O O O O O Si O Si O Hf O Hf O O O O O O O O O Hf Hf Hf Hf O O O O O O O Hf Hf Hf O O O O O Hf Hf O O O O Hf O Hf O O O Hf O Hf Hf O Hf O O Hf O O O O Hf Hf Hf O Hf O O O O O Hf O Hf O O O O O Gd O O O Y Y O Y O O O O Y Y O O Y Gd", "tags": "11010011101110000100101101000010011000100000001101111100010111110011101111111111112121212122211211222122222122221212212212121221212111212111122211111111111111111111", "positions_angstrom": [[9.833, 5.914, 12.247], [5.739, 7.553, 9.398], [6.332, 1.3, 5.152], [2.746, 1.944, 9.923], [5.314, 8.679, 8.36], [4.929, 1.329, 6.006], [4.93, 2.696, 10.878], [7.995, 4.202, 10.504], [0.085, 0.624, 12.613], [9.841, 3.925, 6.879], [7.534, 2.896, 11.386], [4.88, 0.045, 13.221], [0.482, 1.207, 11.123], [1.359, 10.039, 5.399], [8.41, 9.022, 7.346], [3.289, 8.158, 5.579], [5.456, 6.79, 6.375], [9.327, 4.842, 11.126], [3.045, 9.826, 7.592], [9.927, 9.384, 6.917], [4.532, 6.633, 10.005], [8.284, 3.799, 7.341], [-0.198, 9.497, 12.842], [9.157, 1.315, 12.958], [10.483, 0.13, 6.044], [9.005, 8.657, 12.267], [7.74, 1.018, 5.926], [6.879, 6.454, 7.07], [4.402, 2.863, 6.086], [0.426, 1.409, 6.914], [1.556, 3.558, 11.485], [3.821, 6.833, 6.358], [3.861, 0.31, 5.316], [5.688, 3.963, 13.207], [5.91, -0.114, 19.613], [8.003, 7.577, 6.741], [0.567, 2.962, 7.305], [3.082, 6.84, 7.836], [1.266, 2.414, 10.332], [7.867, 2.301, 6.913], [8.279, 9.181, 8.938], [9.19, 0.723, 5.173], [6.716, 6.516, 8.689], [3.444, 5.372, 5.732], [4.472, 10.071, 8.365], [1.948, 3.514, 6.731], [7.447, 4.881, 17.787], [4.044, 10.386, 9.869], [2.856, 9.693, 5.961], [9.585, 7.343, 11.528], [7.425, 2.273, 14.576], [3.438, 5.814, 9.035], [0.94, 5.809, 12.484], [7.781, 0.971, 13.676], [8.104, 3.951, 8.933], [0.556, 2.949, 8.924], [3.469, 4.04, 6.681], [7.772, 8.039, 13.158], [7.447, 10.14, 6.708], [7.839, -0.16, 14.85], [6.033, 3.51, 11.703], [6.575, 5.009, 11.003], [2.143, 5.072, 11.657], [3.51, 5.365, 12.498], [3.98, 4.497, 8.186], [5.157, 0.792, 7.539], [2.269, 5.553, 10.091], [6.44, 0.476, 9.888], [4.05, 1.307, 10.66], [7.414, 4.981, 6.645], [7.334, 9.752, 10.147], [6.416, 8.287, 10.669], [7.491, 6.202, 19.326], [2.292, 7.592, 19.781], [7.597, 1.011, 19.303], [2.563, 3.106, 15.976], [0.595, 7.424, 17.772], [5.711, 3.761, 15.973], [9.268, 4.369, 15.995], [7.522, 10.12, 17.706], [5.737, 5.119, 19.556], [9.259, 2.382, 19.777], [2.303, 9.304, 23.447], [7.431, 7.638, 17.906], [2.301, 2.62, 21.922], [2.157, 3.593, 17.89], [5.8, 7.869, 21.928], [9.297, 8.772, 18.046], [4.051, 6.466, 21.442], [5.849, 2.438, 19.802], [9.302, 9.3, 23.452], [7.55, 8.988, 21.635], [2.3, 1.244, 23.394], [9.322, 7.622, 19.734], [7.559, 2.324, 17.712], [4.053, -0.045, 23.019], [2.246, 8.672, 17.929], [9.231, 3.744, 17.838], [2.301, 6.494, 23.397], [0.551, 8.987, 21.632], [0.554, 6.466, 21.441], [9.244, -0.146, 19.491], [0.551, 3.737, 21.629], [5.801, 2.621, 21.922], [7.552, -0.047, 23.02], [2.299, 4.052, 23.448], [7.549, 6.468, 21.441], [2.347, 2.091, 19.522], [4.05, 1.216, 21.438], [7.552, 5.204, 23.021], [0.554, 1.216, 21.436], [9.301, 2.62, 21.922], [9.316, 5.105, 19.402], [5.802, 4.049, 23.451], [9.373, 7.991, 16.124], [4.051, 5.204, 23.023], [7.552, 1.216, 21.437], [5.74, 8.881, 18.25], [0.552, 5.203, 23.02], [9.302, 6.491, 23.395], [0.353, 1.111, 19.325], [4.052, 3.738, 21.634], [2.237, 4.997, 19.594], [9.301, 7.87, 21.926], [5.72, 7.584, 19.826], [4.054, 8.99, 21.63], [9.301, 1.24, 23.39], [0.653, 4.883, 17.629], [2.302, 7.87, 21.925], [4.26, 1.091, 19.37], [0.552, -0.045, 23.018], [3.949, 4.603, 17.849], [3.978, 6.126, 19.324], [0.386, 2.334, 17.755], [5.801, 9.298, 23.456], [4.68, 1.852, 17.6], [9.302, 4.05, 23.449], [4.041, 7.437, 17.708], [5.791, 3.702, 18.006], [6.397, 0.556, 12.885], [0.58, 6.158, 19.355], [5.802, 1.238, 23.389], [7.552, 3.738, 21.632], [5.798, 6.489, 23.397], [1.188, 1.023, 13.714], [4.717, 8.9, 13.288], [6.282, 1.06, 16.104], [3.697, 9.883, 18.588], [2.454, 9.295, 16.045], [5.587, 9.132, 16.242], [7.454, 4.398, 14.741], [2.369, 0.951, 15.376], [2.54, 6.176, 15.342], [5.55, 6.851, 12.4], [8.394, 9.805, 11.346], [4.438, 0.69, 14.673], [9.149, 5.732, 13.703], [0.768, 10.015, 18.181], [7.428, 8.258, 15.248], [3.968, 4.546, 14.786], [5.676, 6.467, 14.569], [3.865, 0.756, 12.186], [3.957, 7.901, 15.273], [0.21, 6.121, 15.644]]}, "run_times": ["melt and quench of 2 cells with the learned potential PET-MAD, 64 runs (164 atoms): 2,762 to 4,802 s each on 4 vCPUs (AMD EPYC, Intel Xeon).", "r²SCAN relaxation in VASP, 128 runs (164 atoms): 996 to 7,577 s each on 16 vCPUs (AMD EPYC, Intel Xeon).", "HSE06 single point in VASP, 4 runs (164 atoms): 1,537 to 2,194 s each on 16 vCPUs (AMD EPYC, Intel Xeon)."]}